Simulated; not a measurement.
{"formula": "Pb2Ti4O9F2", "space_group": "C2/m", "property": "phonon spectrum", "method": {"name": "harmonic phonons by finite displacements in r²SCAN", "program": "The DFT code for the forces and phonopy 4.13 for the interpolation, with our own scripts for the force constants and sums", "known_error": "In our tests of r²SCAN on insulators without moments, the highest optical frequency at Γ, without any longitudinal shift, was typically 1.3% from the measured one (91 crystals) and the entropy at 298 K 1.2% (62), with nine in ten within about 6 and 4%, but one soft polar mode was 30% too low."}, "notes": ["The force constants are from frozen waves at 6 distinct wavevectors, on a superlattice that is at least 7 Å across.", "The LO–TO splitting is from Born charges and ε∞ found by perturbation theory with r²SCAN.", "The optical frequencies at Γ are without the shift of the longitudinal modes.", "On a superlattice under 10 Å across the displacements may be off by 5% or more, since it has few of the long waves on which they rest.", "The sums over the modes are given whether or not the crystal survives to each temperature, and leave out anharmonicity and thermal expansion.", "An instability between the calculated wavevectors could be missed, as could a weak one to a uniform strain.", "The Debye temperature is that of a Debye spectrum with the same mean frequency, and can lie far from the usual one, which rests on the sound waves.", "The dispersion's lines are in the reciprocal axes of the conventional cell, and run from Γ up to the wave that doubles the primitive cell. A point with * is interpolated, which is least sure for the lowest branches, and can make a real mode imaginary. At ζ = 0 the longitudinal modes have their shift for that direction. On a superlattice under 10 Å across, a low mode with * can be off by half or more, as one was in our test of HfVGe.", "Wavevectors q are in the reciprocal axes of the conventional cell.", "The vibrations are calculated without spin–orbit coupling, which can shift them with such heavy atoms.", "The remaining notes are on the crystal's structure and ground state.", "The gap in r²SCAN is typically 20 to 30% too narrow, by our tests."], "structure": {"cell": {"a": 14.771, "b": 3.819, "c": 10.272, "beta": 133.09}, "sites": [["Pb", "4i", 0.4166, 0, 0.1605], ["Ti", "4i", 0.1214, 0, 0.5469], ["Ti", "4i", 0.16, 0, 0.2255], ["O", "2a", 0, 0, 0], ["O", "4i", 0.0617, 0, 0.6632], ["O", "4i", 0.1202, 0, 0.3527], ["O", "4i", 0.3021, 0, 0.758], ["O", "4i", 0.3517, 0, 0.4293], ["F", "4i", 0.2147, 0, 0.064]], "relaxed_in": "r²SCAN", "starting_structure": "a calculated one from the Materials Project"}, "values": {"has_imaginary_modes": false, "highest_frequency_cm-1": 941, "optical_frequencies_at_gamma_cm-1": [39, 46, 57, 63, 95, 101, 113, 151, 152, 163, 167, 182, 196, 209, 222, 222, 224, 227, 235, 237, 258, 260, 269, 277, 279, 284, 285, 299, 324, 336, 372, 376, 404, 409, 416, 432, 454, 468, 496, 501, 521, 524, 585, 589, 627, 716, 803, 892], "highest_longitudinal_frequency_at_gamma_cm-1": 941, "frequencies_at_zone_boundary_cm-1": {"q = (1, 0, 1/2)": [30, 37, 44, 54, 67, 68, 88, 101, 109, 130, 142, 164, 166, 176, 183, 191, 200, 209, 223, 225, 226, 243, 247, 255, 257, 280, 285, 287, 300, 301, 315, 316, 329, 358, 406, 415, 418, 422, 449, 469, 470, 475, 501, 552, 584, 591, 624, 690, 702, 807, 937], "q = (0, 0, 1/2)": [31, 38, 44, 51, 73, 80, 91, 105, 108, 119, 139, 154, 160, 173, 174, 181, 189, 205, 214, 227, 239, 243, 253, 256, 261, 270, 277, 282, 283, 295, 298, 332, 364, 380, 402, 406, 408, 420, 432, 460, 467, 479, 513, 526, 585, 590, 620, 689, 777, 848, 873], "q = (1, 0, 0)": [33, 36, 36, 43, 74, 96, 102, 104, 106, 133, 146, 157, 163, 181, 195, 196, 207, 208, 210, 235, 238, 245, 247, 250, 256, 259, 267, 278, 287, 291, 296, 358, 361, 367, 382, 394, 416, 420, 425, 463, 473, 479, 512, 563, 583, 591, 613, 627, 787, 848, 868], "q = (1/2, 1/2, 0)": [50, 55, 56, 58, 93, 99, 110, 134, 138, 143, 160, 160, 166, 182, 195, 216, 221, 227, 230, 247, 248, 258, 269, 287, 290, 320, 329, 333, 351, 353, 361, 375, 384, 391, 397, 408, 440, 452, 471, 488, 491, 499, 518, 565, 574, 624, 628, 762, 792, 845, 860], "q = (1/2, 1/2, 1/2)": [51, 51, 57, 58, 88, 90, 113, 122, 134, 146, 162, 177, 183, 184, 196, 197, 213, 218, 231, 240, 262, 264, 269, 271, 309, 310, 332, 342, 351, 352, 358, 376, 385, 393, 398, 419, 439, 452, 459, 479, 490, 510, 522, 565, 574, 622, 631, 755, 795, 844, 861]}, "dispersion_cm-1": {"(ζ, 0, 0)": {"ζ = 0": [0, 0, 0, 39, 46, 57, 73, 95, 101, 113, 151, 152, 163, 172, 182, 196, 210, 222, 224, 227, 235, 237, 241, 259, 260, 277, 279, 284, 285, 299, 313, 324, 336, 376, 404, 409, 416, 432, 437, 468, 496, 496, 521, 524, 585, 589, 627, 637, 752, 803, 913], "ζ = 1/2*": [30, 32, 38, 47, 64, 77, 93, 108, 112, 129, 132, 146, 171, 178, 188, 197, 204, 209, 213, 230, 233, 239, 242, 247, 257, 265, 278, 287, 297, 298, 311, 321, 356, 366, 399, 408, 411, 428, 451, 467, 471, 483, 510, 549, 584, 590, 617, 635, 770, 819, 897], "ζ = 1": [33, 36, 36, 43, 74, 96, 102, 104, 106, 133, 146, 157, 163, 181, 195, 196, 207, 208, 210, 235, 238, 245, 247, 250, 256, 259, 267, 278, 287, 291, 296, 358, 361, 367, 382, 394, 416, 420, 425, 463, 473, 479, 512, 563, 583, 591, 613, 627, 787, 848, 868]}, "(0, ζ, 0)": {"ζ = 0": [0, 0, 0, 39, 57, 63, 67, 95, 101, 113, 151, 163, 167, 179, 182, 209, 212, 222, 222, 227, 227, 235, 237, 258, 269, 277, 279, 284, 285, 295, 324, 336, 363, 372, 376, 404, 409, 416, 454, 468, 496, 501, 521, 524, 585, 589, 627, 716, 749, 803, 892], "ζ = 1/2*": [51, 53, 55, 58, 93, 99, 117, 118, 143, 150, 153, 166, 171, 186, 191, 214, 217, 223, 233, 246, 253, 254, 273, 273, 300, 323, 329, 333, 347, 353, 360, 377, 383, 396, 401, 420, 436, 455, 460, 470, 489, 501, 527, 565, 572, 625, 626, 762, 792, 847, 859], "ζ = 1": [33, 36, 36, 43, 74, 96, 102, 104, 106, 133, 146, 157, 163, 181, 195, 196, 207, 208, 210, 235, 238, 245, 247, 250, 256, 259, 267, 278, 287, 291, 296, 358, 361, 367, 382, 394, 416, 420, 425, 463, 473, 479, 512, 563, 583, 591, 613, 627, 787, 848, 868]}, "(0, 0, ζ)": {"ζ = 0": [0, 0, 0, 39, 46, 57, 76, 95, 113, 121, 151, 152, 163, 167, 182, 196, 217, 222, 224, 227, 233, 235, 237, 259, 260, 277, 279, 282, 285, 299, 307, 324, 337, 376, 393, 404, 416, 417, 432, 459, 468, 496, 520, 524, 585, 589, 627, 678, 803, 806, 894], "ζ = 1/4*": [28, 28, 38, 44, 64, 64, 79, 101, 111, 120, 137, 153, 161, 173, 174, 194, 212, 212, 213, 229, 238, 240, 245, 256, 258, 269, 279, 280, 285, 297, 309, 322, 354, 378, 398, 405, 411, 418, 432, 461, 465, 488, 516, 526, 585, 590, 623, 684, 784, 830, 886], "ζ = 1/2": [31, 38, 44, 51, 73, 80, 91, 105, 108, 119, 139, 154, 160, 173, 174, 181, 189, 205, 214, 227, 239, 243, 253, 256, 261, 270, 277, 282, 283, 295, 298, 332, 364, 380, 402, 406, 408, 420, 432, 460, 467, 479, 513, 526, 585, 590, 620, 689, 777, 848, 873]}}, "density_of_states": {"bin_width_cm-1": 50, "percent_of_modes": [4, 9, 7, 10, 13, 10, 8, 8, 6, 8, 3, 4, 3, 1, 1, 2, 2, 2, 0]}, "mean_frequency_cm-1": 329, "mean_frequency_by_element_cm-1": {"Pb": 68, "Ti": 313, "O": 414, "F": 237}, "debye_temperature_of_the_mean_frequency_K": 631, "widest_gap_cm-1": 0, "zero_point_energy_meV_per_atom": 61.2, "vibrational_free_energy_meV_per_atom": {"50 K": 61, "100 K": 59, "200 K": 47, "298 K": 28, "600 K": -68, "1000 K": -251}, "vibrational_entropy_J_per_K_mol_atoms": {"50 K": 2.3, "100 K": 6.5, "200 K": 15.1, "298 K": 22.3, "600 K": 37.6, "1000 K": 49.8}, "isochoric_heat_capacity_J_per_K_mol_atoms": {"50 K": 3.7, "100 K": 8.9, "200 K": 16.2, "298 K": 19.7, "600 K": 23.3, "1000 K": 24.3}, "isochoric_specific_heat_at_298_K_J_per_g_K": 0.426, "mean_on_site_force_constant_N_per_m": {"Pb": 83, "Ti": 352, "O": 201, "F": 68}, "rms_displacement_along_one_axis_at_298_K_Å": {"Pb": 0.108, "Ti": 0.069, "O": 0.088, "F": 0.101}, "rms_displacement_along_one_axis_at_0_K_Å": {"Pb": 0.038, "Ti": 0.039, "O": 0.058, "F": 0.064}, "rms_displacement_by_axis_at_298_K_Å": {"Pb": {"a": 0.103, "b": 0.112, "c": 0.109}, "Ti": {"a": 0.07, "b": 0.066, "c": 0.073}, "O": {"a": 0.088, "b": 0.089, "c": 0.092}, "F": {"a": 0.101, "b": 0.103, "c": 0.1}}}, "ground_state": {"method": "r²SCAN", "program": "dft", "energy_above_hull_meV_per_atom": 0, "magnetic_order": "none"}, "notes_on_the_results": {"notes": ["The zone's boundary is listed only where a wave doubles the cell. The softest mode there has 96% of its kinetic energy on Pb, and moves the atoms mostly along b. Pb moves furthest.", "The spectrum has no gap wider than 6 cm⁻¹."]}, "run_times": {"this_property": ["r²SCAN single point (17 atoms, 96 k-points): 15 s on 4 vCPUs (AMD EPYC).", "r²SCAN single point, 146 runs: from 9 s (17 atoms, 96 k-points) to 38 s (34 atoms, 48 k-points) on 16 vCPUs (AMD EPYC), summing to 55 min.", "r²SCAN DFPT permittivity and Born charges with their ground state (17 atoms, 48 k-points, further k-points of its own for the field's response): 19 s on 16 vCPUs (AMD EPYC).", "phonopy, phonon spectrum and thermal properties from given force constants (17 atoms): 9 s on 4 vCPUs (AMD EPYC).", "phonopy, phonon density of states from given force constants (17 atoms): 5 s on 4 vCPUs (AMD EPYC).", "phonopy, phonon dispersion from given force constants (17 atoms): 2 s on 4 vCPUs (AMD EPYC).", "Together these used 15 vCPU-hours."]}}